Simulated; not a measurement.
{"formula": "C11H8FeN4O7", "space_group": "P-1", "property": "Bader charges", "method": {"name": "r²SCAN+rVV10, with Bader's analysis of the density", "program": "our DFT code", "known_error": "In our tests on over 100 crystals, our DFT code's and VASP's mean charges of an element differed by 0.01 e in the median, and by about 0.3 e at most, in perchlorates, where our DFT code's match a calculation with all the electrons."}, "notes": ["Sites are numbered by element in the order of the structure's list, and are given only where an element's atoms differ by 0.05 e or more.", "A Bader charge is not an oxidation state: in a salt it's usually smaller, and in an alloy it also counts how the atoms share the space.", "Our own script averages the atoms' charges, and gives any maximum of the density on a bond between two like atoms of a non-metal or metalloid to those atoms.", "The remaining notes are on the crystal's structure and ground state.", "Without a U, the gap in r²SCAN+rVV10 of a compound with moments on an open d shell can be several times too narrow.", "r²SCAN+rVV10 can choose the wrong magnetic order, or give one to a crystal that really has none."], "caution": "The crystal's structure or ground state is in some doubt; see the notes after the results.", "values": {"mean_charges_e": {"Fe": 1.65, "C": 0.66, "O": -1.24, "N": -1.34, "H": 0.64}, "charges_of_unlike_sites_e": {"C1": 0.97, "C2": 0.96, "C3": 0.98, "C4": 0.25, "C5": 0.01, "C6": 1.03, "C7": 0.26, "C8": 0.87, "C9": 0.01, "C10": 0.96, "C11": 0.92, "O1": -1.29, "O2": -1.24, "O3": -1.25, "O4": -1.23, "O5": -1.21, "O6": -1.27, "O7": -1.19, "N1": -1.31, "N2": -1.37, "N3": -1.36, "N4": -1.3}, "mean_basin_volumes_Å3": {"Fe": 9.0, "C": 8.8, "O": 17.6, "N": 20.2, "H": 1.8}}, "structure": {"cell": {"a": 6.767, "b": 10.901, "c": 10.954, "alpha": 108.14, "beta": 98.49, "gamma": 109.23}, "sites": [["Fe", "2i", 0.2138, 0.4133, 0.2178], ["C", "2i", 0.1005, 0.9697, 0.3489], ["C", "2i", 0.2107, 0.7847, 0.0291], ["C", "2i", 0.2112, 0.2064, 0.3665], ["C", "2i", 0.2265, 0.1137, 0.4282], ["C", "2i", 0.3545, 0.1629, 0.5585], ["C", "2i", 0.3806, 0.0746, 0.6313], ["C", "2i", 0.3872, 0.8782, 0.1411], ["C", "2i", 0.3995, 0.6926, 0.2292], ["C", "2i", 0.4639, 0.8334, 0.2372], ["C", "2i", 0.4584, 0.0194, 0.1529], ["C", "2i", 0.4853, 0.3062, 0.6453], ["O", "2i", 0.022, 0.4984, 0.3183], ["O", "2i", 0.2161, 0.6733, 0.5586], ["O", "2i", 0.2114, 0.4399, 0.8595], ["O", "2i", 0.2689, 0.5779, 0.1368], ["O", "2i", 0.289, 0.9454, 0.5873], ["O", "2i", 0.4162, 0.3511, 0.1129], ["O", "2i", 0.4907, 0.5825, 0.372], ["N", "2i", 0.0093, 0.1454, 0.723], ["N", "2i", 0.0606, 0.7125, 0.9371], ["N", "2i", 0.1931, 0.2789, 0.3115], ["N", "2i", 0.4977, 0.8688, 0.848], ["H", "2i", 0.0623, 0.4715, 0.7388], ["H", "2i", 0.094, 0.5749, 0.4115], ["H", "2i", 0.1547, 0.6367, 0.621], ["H", "2i", 0.1574, 0.3372, 0.8273], ["H", "2i", 0.2402, 0.7722, 0.5886], ["H", "2i", 0.1951, 0.4742, 0.9491], ["H", "2i", 0.4593, 0.2794, 0.1312], ["H", "2i", 0.4501, 0.5682, 0.874]], "relaxed_in": "r²SCAN+rVV10", "starting_structure": "a measured one from the Crystallography Open Database"}, "ground_state": {"method": "r²SCAN+rVV10", "program": "our DFT code", "energy_above_hull_meV_per_atom": 290, "magnetic_order": "ferromagnetic", "kind_of_order_is_decided_in_this_method": false}, "notes_on_the_results": {"notes": ["The basins leave out 7% of the cell, where the density is under 0.001 electrons per bohr³.", "The remaining notes are on the crystal's structure and ground state.", "Its volume ends 5% smaller than in the measured structure from which it began. The calculation leaves out thermal and zero-point expansion.", "The magnetic order is undecided, since the lowest states are too close to rank with confidence."]}, "run_times": {"this_property": ["Our DFT code, r²SCAN+rVV10 single point with Bader charges (62 atoms, 192 k-points, spin-polarised): 14 min on 16 vCPUs (AMD EPYC)."]}}